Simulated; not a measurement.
{"formula": "ScCo2Sn", "space_group": "Fm-3m", "property": "optical response and colour of a metal", "method": {"name": "r²SCAN", "program": "dft", "known_error": "In our tests on 21 metals, its reflectance near 633 nm missed the measured one by 4 percentage points in the median, but by 19 to 28 in copper, TiN and AuAl₂, and in an earlier test by 38 in VN."}, "notes": ["The spectrum is that of independent particles, without local fields or spin–orbit coupling. The free electrons' damping isn't calculated, but taken as 0.1 eV. The transitions between bands are smeared by 0.1 eV, and their lifetimes, which would smooth peaks and dips, are left out.", "A reflectance is a flat surface's at normal incidence, and the colour is that of its mirror reflection in daylight. They and ε are means over polarisations. The film is free-standing and has that mean ε, and the sunlight is AM1.5G. The sphere is far smaller than the wavelength, and a value for a range is a mean over photon energy. The dip is the lowest clear local minimum from 390 to 750 nm, and its place is only rough.", "These are the figures of the magnetic order that is given, and can change much with that order. The plasma energy and colour can be far off if the moments are false. Its magnetic order, with its orbitals, has less symmetry than the structure, and so adds to any difference between polarisations. Domains, or warmth, would average that part out.", "The lowest plasmon is taken as the first energy at which ε₁ rises through zero with an ε₂ under 2, or under 5 if that zero is sharp. The strongest peak of energy loss can lie far higher. Over 8 eV ε₁ often grazes zero, so the plasmon can be many eV wide, and another zero could have counted. Its energy hasn't been tested against measurement.", "The remaining notes are on the crystal's structure and ground state.", "r²SCAN can give a metal moments that are too large, or that the real one lacks, and can choose the wrong order."], "caution": "The crystal's structure or ground state is in some doubt; see the notes after the results.", "structure": {"cell": {"a": 6.218}, "sites": [["Sc", "4a", 0, 0, 0], ["Co", "8c", 0.25, 0.25, 0.25], ["Sn", "4b", 0.5, 0.5, 0.5]], "relaxed_in": "r²SCAN", "starting_structure": "a measured one from the Crystallography Open Database"}, "values": {"unscreened_plasma_energy_of_free_electrons_eV": 3.77, "polarisation_of_plasmon_and_onset": "in the direction in which the crystal conducts best", "lowest_plasmon_eV": 14.96, "interband_onset_eV": null, "reflectance_percent": {"450 nm": 44, "550 nm": 45, "633 nm": 45, "650 nm": 44}, "permittivity_at_633_nm": {"ε1": 11, "ε2": 17}, "dip_in_reflectance": {"wavelength_nm": 720, "reflectance_percent": 42}, "interband_ε2": {"0.5 eV": 19, "0.75 eV": 19, "1 eV": 20, "1.25 eV": 16, "1.5 eV": 13, "2 eV": 17, "3 eV": 12, "5 eV": 10}, "colour_CIELAB": {"L*": 74, "a*": -1, "b*": 1, "C*": 1}, "sunlight_absorbed_by_an_opaque_piece_percent": 51, "daylight_through_a_10_nm_film_percent": 25, "width_of_hyperbolic_range_eV": null, "absorption_of_a_small_sphere_in_water_um2_per_um3": {"400 to 700 nm": 13, "700 to 1350 nm": 6.3}, "mean_interband_ε2_from_800_to_2500_nm": 17}, "ground_state": {"method": "r²SCAN", "program": "dft", "energy_above_hull_meV_per_atom": 0, "magnetic_order": "antiferromagnetic"}, "notes_on_the_results": {"notes": ["The free electrons' plasma energy is 3.77 eV (4.5 along a, 4.5 along b and 1.3 along c). The plasmon is given for light polarised in the direction in which the crystal conducts best. That polarisation's ε₁ first rises through zero at 1.52 eV, but with an ε₂ of 13 that is too damped to count as a plasmon. The lowest zero that is sharp, or has little loss, is the plasmon at 14.96 eV.", "Up to 8 eV, the mean ε₂ of the transitions between bands has local peaks of 21 at 0.9 eV, 19 at 2.4 eV and 15 at 4.0 eV. For light polarised in the direction in which the crystal conducts best, the ε₂ of the transitions between bands is already over 1 at 0.3 eV, the lowest energy that is looked at, so no onset is given. A clear window, in which it stays under 1 just above the plasmon, is looked for only where the plasmon lies under 5 eV.", "At 633 nm, depending on the polarisation, the reflectance runs from 42 to 51%, a contrast of 9 points.", "The absorption of a small sphere of it in water has no strong, clear peak between 0.5 and 5 eV, but rises to 52 μm² per μm³ by 5 eV. The sphere's plasmon needs ε₁ near −3.5 and a small ε₂.", "From 0.50 eV to 0.61 eV the crystal is hyperbolic: ε₁ is negative for one polarisation and positive for another, and in both larger in size than ε₂. The loss matters least at 0.58 eV, where ε is −33 + 28i along a and 18 + 15i along c. Its lower end is set by the positive ε₁, where ε is 17 + 17i along c. Its upper end is set by the negative ε₁, where ε is −25 + 26i along a.", "The order of its spins splits polarisations that the structure makes alike, so its contrast between polarisations and any hyperbolic range may owe something to that order, and aren't given as values.", "The remaining notes are on the crystal's structure and ground state.", "In its magnetic order, a distortion strains the crystal by up to 2.1%, which is averaged out in the structure that is given."]}, "run_times": {"this_property": ["r²SCAN single point with independent-particle optics (8 atoms, 720 k-points, 68 empty bands, spin-polarised): 79 min on 4 vCPUs (Intel Xeon)."]}}